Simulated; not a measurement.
{"formula": "Ti2GaC", "space_group": "R3m", "property": "orbital make-up of the electronic states", "method": {"name": "r²SCAN, with Löwdin's projections of the states", "program": "our DFT code", "known_error": "In our tests on 61 crystals, our DFT code and VASP agreed within 0.05 eV on a centre and 1 point on a share nine times in ten, but another choice of orbitals often changes a share by 10 to 60% of itself, and typically moves a centre by 0.1 eV, or by 0.3 for an early metal's d and 0.7 for a metal's p."}, "notes": ["Our DFT code projects the states on free atoms' orbitals, made orthogonal by Löwdin's method, and our own script averages over energy, so counts and shares are approximate.", "A shell's centre is the mean energy of the middle 80% of its filled states, over all its element's atoms, and its marks are the means around their 10% and 90% points. Its count includes its share of the bonds, so a formally empty shell has one too.", "Energies are from the Fermi level, and states are counted down to −17 eV. A shell may have gaps between its marks, so its centre is a mean and needn't be a level. Weight in a distant band can pull a mark far out, and the centre too.", "Densities of states are of both spins, and are converged to about 5%, except beside narrow peaks and in dips. Those at the Fermi level are averaged over about 0.1 eV, so beside a steep edge they take in its tail.", "The rest of the states lies in shells that aren't named, such as most elements' outer s, or in no orbital, as between the atoms. Most metals' empty p shells aren't projected on, so their neighbours' counts and shares take in part of that weight."], "caution": "The crystal's structure or ground state is in some doubt; see the notes after the results.", "values": {"filled_shells": {"Ti 3d": {"electrons_per_atom": 2.8, "centre_eV": -2.27, "lower_mark_eV": null, "upper_mark_eV": -0.4}, "Ga 4s": {"electrons_per_atom": 1.2, "centre_eV": -5.84, "lower_mark_eV": -8.6, "upper_mark_eV": -2.4}, "Ga 4p": {"electrons_per_atom": 2.3, "centre_eV": -2.53, "lower_mark_eV": null, "upper_mark_eV": -0.7}, "C 2p": {"electrons_per_atom": 3.3, "centre_eV": -3.49, "lower_mark_eV": -4.8, "upper_mark_eV": -2.4}}, "states_at_the_fermi_level_per_eV_per_atom": 0.27, "mean_states_per_eV_per_atom_in_ranges_from_the_fermi_level": {"−1.5 to 0 eV": 0.62, "−0.3 to 0 eV": 0.32, "0 to 0.3 eV": 0.32, "0 to 1.5 eV": 0.44}, "shares_at_the_fermi_level_percent": {"Ti 3d": 80, "Ga 4p": 11, "Ga 4s": 3, "C 2p": 2, "the rest": 4}, "states_at_the_fermi_level_per_eV_per_atom_of_its_element": {"Ti 3d": 0.43, "Ga 4s": 0.028, "Ga 4p": 0.12, "C 2p": 0.023}}, "structure": {"cell": {"a": 3.059, "c": 20.191}, "sites": [["Ti", "3a", 0, 0, 0], ["Ti", "3a", 0, 0, 0.22], ["Ga", "3a", 0, 0, 0.4434], ["C", "3a", 0, 0, 0.6112]], "relaxed_in": "r²SCAN", "starting_structure": "a calculated one from the Alexandria database"}, "ground_state": {"method": "r²SCAN", "program": "our DFT code", "energy_above_hull_meV_per_atom": 34, "magnetic_order": "none"}, "notes_on_the_results": {"notes": ["Part of Ti 3d lies far down, among the s bands, which pull its lower mark down to −6.4 eV, so that isn't given as a value.", "Part of Ga 4p lies far down, among the s bands, which pull its lower mark down to −7.0 eV, so that isn't given as a value.", "Within 1.5 eV of the Fermi level the density of states, per eV and atom and averaged over about 0.1 eV, is highest (0.90) at −0.75 eV. It stays above half of that from −1.73 to −0.33 eV, which reaches beyond those 1.5 eV. Within 1.5 eV of the Fermi level it is lowest (0.27) at the Fermi level.", "The remaining notes are on the crystal's structure and ground state.", "The crystal lies 34 meV per atom above another structure of this formula, one from the Materials Project in space group P6_3/mmc."]}, "run_times": {"this_property": ["Our DFT code, r²SCAN single point with density of states (4 atoms, 13×13×13 k-mesh, 25×25×25 k-mesh for the density of states): 24 s on 16 vCPUs (AMD EPYC)."]}}